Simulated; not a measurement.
{"formula": "CsAlP2Se3S4", "space_group": "C2", "property": "Bader charges", "method": {"name": "r²SCAN+rVV10, with Bader's analysis of the density", "program": "our DFT code", "known_error": "In our tests on over 100 crystals, our DFT code's and VASP's mean charges of an element differed by 0.01 e in the median, and by about 0.3 e at most, in perchlorates, where our DFT code's match a calculation with all the electrons."}, "notes": ["Sites are numbered by element in the order of the structure's list, and are given only where an element's atoms differ by 0.05 e or more.", "A Bader charge is not an oxidation state: in a salt it's usually smaller, and in an alloy it also counts how the atoms share the space.", "Our own script averages the atoms' charges, and gives any maximum of the density on a bond between two like atoms of a non-metal or metalloid to those atoms.", "The remaining notes are on the crystal's structure and ground state.", "The gap in r²SCAN+rVV10 is typically 20 to 30% too narrow, by our tests."], "values": {"mean_charges_e": {"Cs": 0.84, "Al": 2.32, "P": 1.11, "Se": -0.51, "S": -0.96}, "charges_of_unlike_sites_e": {"Se1": -0.27, "Se2": -0.64}, "mean_basin_volumes_Å3": {"Cs": 38.1, "Al": 5.0, "P": 12.4, "Se": 33.5, "S": 31.5}}, "structure": {"cell": {"a": 8.81, "b": 9.847, "c": 6.853, "beta": 94.33}, "sites": [["Cs", "2a", 0, 0, 0], ["Al", "2b", 0, 0.6127, 0.5], ["P", "4c", 0.2035, 0.2552, 0.5756], ["Se", "2b", 0, 0.1139, 0.5], ["Se", "4c", 0.1334, 0.4351, 0.729], ["S", "4c", 0.1658, 0.6346, 0.2381], ["S", "4c", 0.174, 0.7795, 0.6598]], "relaxed_in": "r²SCAN+rVV10", "starting_structure": "a calculated one from the Open Quantum Materials Database"}, "ground_state": {"method": "r²SCAN+rVV10", "program": "our DFT code", "energy_above_hull_meV_per_atom": 3, "magnetic_order": "none"}, "run_times": {"this_property": ["Our DFT code, r²SCAN+rVV10 single point with Bader charges (11 atoms, 144 k-points): 27 s on 16 vCPUs (Intel Xeon)."]}}